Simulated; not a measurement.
{"formula": "SnN2Te2", "space_group": "C2/m", "property": "orbital make-up of the electronic states", "method": {"name": "r²SCAN+rVV10, with Löwdin's projections of the states", "program": "our DFT code", "known_error": "In our tests on 61 crystals, our DFT code and VASP agreed within 0.05 eV on a centre and 1 point on a share nine times in ten, but another choice of orbitals often changes a share by 10 to 60% of itself, and typically moves a centre by 0.1 eV, or by 0.3 for an early metal's d and 0.7 for a metal's p."}, "notes": ["Our DFT code projects the states on free atoms' orbitals, made orthogonal by Löwdin's method, and our own script averages over energy, so counts and shares are approximate.", "A shell's centre is the mean energy of the middle 80% of its filled states, over all its element's atoms, and its marks are the means around their 10% and 90% points. Its count includes its share of the bonds, so a formally empty shell has one too.", "Energies are from the Fermi level, and states are counted down to −12 eV, or −17 for Sn 5s and Te 5s. A shell may have gaps between its marks, so its centre is a mean and needn't be a level. Weight in a distant band can pull a mark far out, and the centre too.", "Densities of states are of both spins, and are converged to about 5%, except beside narrow peaks and in dips. Those at the Fermi level are averaged over about 0.1 eV, so beside a steep edge they take in its tail.", "The rest of the states lies in shells that aren't named, such as most elements' outer s, or in no orbital, as between the atoms.", "These states are calculated without spin–orbit coupling, which would split Sn 5p and Te 5p."], "caution": "Some of these results are doubtful; see the notes after them.", "structure": {"cell": {"a": 7.064, "b": 4.099, "c": 10.512, "beta": 98.92}, "sites": [["Sn", "2a", 0, 0, 0], ["N", "4i", 0.0583, 0, 0.4713], ["Te", "4i", 0.3727, 0, 0.1687]], "relaxed_in": "r²SCAN+rVV10", "starting_structure": "a calculated one from the Alexandria database"}, "values": {"filled_shells": {"Sn 5s": {"electrons_per_atom": 1.4, "centre_eV": -7.6, "lower_mark_eV": -12.0, "upper_mark_eV": -5.5}, "Sn 5p": {"electrons_per_atom": 2.3, "centre_eV": -4.24, "lower_mark_eV": -11.0, "upper_mark_eV": -1.7}, "N 2p": {"electrons_per_atom": 3.0, "centre_eV": -6.69, "lower_mark_eV": -8.5, "upper_mark_eV": -5.5}, "Te 5s": {"electrons_per_atom": 1.8, "centre_eV": -10.6, "lower_mark_eV": -12.0, "upper_mark_eV": -6.1}, "Te 5p": {"electrons_per_atom": 4.2, "centre_eV": -1.98, "lower_mark_eV": -5.1, "upper_mark_eV": -0.5}}, "states_at_the_fermi_level_per_eV_per_atom": 0.24, "mean_states_per_eV_per_atom_in_ranges_from_the_fermi_level": {"−1.5 to 0 eV": 0.58, "−0.3 to 0 eV": 0.29, "0 to 0.3 eV": 0.13, "0 to 1.5 eV": 0.22}, "shares_at_the_fermi_level_percent": {"Te 5p": 88, "Sn 5s": 8, "Sn 5p": 1, "the rest": 3}, "states_at_the_fermi_level_per_eV_per_atom_of_its_element": {"Sn 5s": 0.096, "Sn 5p": 0.01, "N 2p": 0.001, "Te 5s": 0.002, "Te 5p": 0.53}}, "ground_state": {"method": "r²SCAN+rVV10", "program": "our DFT code", "energy_above_hull_meV_per_atom": 60, "magnetic_order": "none"}, "notes_on_the_results": {"notes": ["What a shell has below the lowest energy that is counted, as in the 2s bands of N, O and F, is left out, so its count can be short. That limit may run through a band here, so the marks and centres of Sn 5p may depend on it.", "Within 1.5 eV of the Fermi level the density of states, per eV and atom and averaged over about 0.1 eV, is highest (1.19) at −1.05 eV. It stays above half of that from −1.23 to −0.93 eV. Within 1.5 eV of the Fermi level it is lowest (0.13) at +0.20 eV."]}, "run_times": {"this_property": ["Our DFT code, r²SCAN+rVV10 single point with density of states (5 atoms, 400 k-points, 2,527-point k-mesh for the density of states): 22 s on 16 vCPUs (AMD EPYC)."]}}